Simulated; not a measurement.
{"fragment": "CH2C(O)CHC(CH2)O", "formula": "C5H5O2", "covered_by": "CO*, 4 in the cell, or 3.9 a nm²", "face": "Ru(0001)", "about": "Part of a network of reactions for the thermal atomic layer deposition of Ru on itself. The slab was cut from the crystal at rev-vdW-DF2's lattice (a = 2.711, c = 4.276 Å), and is 6.4 Å thick, with its lowest 50% of atoms held. In rev-vdW-DF2's tests of this slab with Cl, CO and an adatom, a finer k-mesh than the energies' moved an energy of adsorption by up to 0.01 eV (0.5%), a wider cell (where the site was the same) by 0.01 eV (0.6%), and more held layers by 0.07 eV (3.3%), where the percentages are of those energies' mean size.", "method": "Plane-wave PAW DFT in our DFT code. rev-vdW-DF2 made the structures and vibrations, from starts that learned potentials proposed, and r²SCAN+rVV10, optB88-vdW and RPBE are single points on those structures. optB88-vdW is close kin to rev-vdW-DF2, so their agreement shows little. RPBE has no dispersion, so it binds large fragments too weakly, to the slab and to each other. A star marks what is adsorbed. Energies are electronic, with no zero-point energy unless they say so. PET-MAD ran with D3 dispersion. The slab is Ru64, with its lowest 32 atoms held, in a cell of 1.02 nm² by 22.5 Å, with a dipole correction. Its k-mesh is 2×2 shifted for structures and 3×3 shifted for energies, which are extrapolated from a Gaussian smearing of 0.2 eV. Each energy had a search for lower electronic states. rev-vdW-DF2's also tested for a magnet, and the other methods have spin only where it found one. In a bond or a structure the slab's atoms are marked (s) and the layer's (l), and z is from the slab's highest atom under the layer alone. Atoms count as bonded within 1.22 times the sum of their covalent radii plus 0.1 Å, and hollows of different stacking aren't told apart. Wavenumbers are with the slab held still, so by the reduced mass the stretch of a bond to one of its atoms is too low, by up to about half where that atom is much the lighter. The layer is held still too, so the stretch of a heavy atom's bond to one of its light atoms can be several times too low. The layer's copies are spectators, and whatever the equation names is added to them. Every structure has that same count, which stay whole on the slab but are arranged anew, and its energy is taken against the layer alone, as its own search arranged it, which needn't be the lowest way. What is added can squeeze the spectators into the rest of a small cell, which can cost more than on a wide face at this coverage. Only a metal atom that is added, bare or in a complex, may bond to spectators, and not if one of its ligands is their like. Any other bond to one counts as another species, and so as another step. Whether such a layer would form, or last at a process's temperature, isn't tested here.", "the_layer_alone_in_rev-vdW-DF2": {"copies_by_their_bonds": {"C to 1 Ru": 4}}, "known_errors": ["Against 9 binding energies of H, O and small molecules on Ru, Rh and Ir, derived from measurements, the mean absolute error was 0.33 eV (29% of the mean size) in rev-vdW-DF2, 0.49 (43%) in r²SCAN+rVV10, 0.33 (29%) in optB88-vdW and 0.29 (25%) in RPBE. In rev-vdW-DF2, all of them were too strong. RPBE's error is mostly that of NH₃ and two alkanes, which it binds too weakly or not at all. In rev-vdW-DF2, 7 differences between them of over 0.2 eV (0.61 on average) were 25% off, and 100% had the right sign. So rev-vdW-DF2 missed our pass mark (0.2 eV and 25%, with differences under 50% off and 85% right in sign). Trends between faces are barely tested. No measured case had a halogen, a precursor or a large ligand, or was on Mo or a compound.", "That check is of clean faces. Among spectators only two values were checked, water's binding among O on Ru and CO's barrier to burning among O on Rh (with 0.44 of a layer, against the measured 0.5), and the mean absolute error was 0.18 eV (20% of the mean size) in rev-vdW-DF2, 0.33 (37%) in r²SCAN+rVV10, 0.18 (21%) in optB88-vdW and 0.27 (30%) in RPBE. These are too few for a pass.", "A lower arrangement may exist. A fragment that is no step's reactant has seldom had such a start.", "Of 161 random states and tops on covered faces, a search twice as long from another seed found one lower by over 0.1 eV for 29 (18%), by 1.12 eV at most, and only a higher one for 25. It found one for 1 of the 2 that had none.", "In 14 random cases with no spin in the narrower cells, VASP's r²SCAN+rVV10 gave the saddles' heights over their two ends within 0.008 eV of this program's on average (1.0% of their mean size), and 0.04 eV at worst."], "search": "The learned potential PET-MAD relaxed 72 starts, and then 32 changes to the lowest. Some were set aside, as it broke up (9 starts). Another learned potential relaxed the lowest again. DFT relaxed 5 of the proposed structures.", "reaction": "5 CH4(g) + 2 H2O(g) → CH2C(O)CHC(CH2)O* + 9.5 H2(g)", "its_energy_eV": {"covered": {"rev-vdW-DF2": 3.76, "r²SCAN+rVV10": 4.24, "optB88-vdW": 3.86, "RPBE": 7.22, "range": "3.46 eV, 73% of their mean size (0.48 eV without RPBE)", "signs": "agree"}, "clean": {"rev-vdW-DF2": 3.64, "r²SCAN+rVV10": 4.0, "optB88-vdW": 3.62, "RPBE": 6.32}}, "rise_from_the_clean_face_eV": {"rev-vdW-DF2": 0.12, "r²SCAN+rVV10": 0.23, "optB88-vdW": 0.24, "RPBE": 0.89, "range": "0.77 eV, 208% of their mean size (0.12 eV without RPBE)", "signs": "agree"}, "in_rev-vdW-DF2": {"bonded": "C to 1 Ru (×3); O to 1 Ru (×2)", "bonded_on_the_clean_face": "C to 1 Ru (×3); O to 1 Ru (×2)", "bonds_to_the_slab_Å": {"C1–Ru(s)": [2.19], "O5–Ru(s)": [2.04], "C6–Ru(s)": [2.16], "C9–Ru(s)": [2.19], "O12–Ru(s)": [2.05]}, "own_bonds_Å": {"C1–C4": 1.44, "C4–O5": 1.32, "C4–C6": 1.47, "C6–C8": 1.46, "C8–C9": 1.45, "C8–O12": 1.32}, "bader_charge_e": -0.96, "bader_charges_e": {"C1": -0.16, "C4": 0.61, "O5": -1.02, "C6": -0.14, "C8": 0.63, "C9": -0.16, "O12": -1.04}, "work_function_eV": {"the_layer_alone": 5.94, "with_it": 5.8}, "wavenumbers_cm-1": "130 141 148 253 328 339 352 378 390 405 444 500 590 618 653 705 725 792 857 925 933 944 987 997 1146 1243 1265 1299 1355 1393 1408 2995 2997 3042 3089 3097", "to_the_nearest_spectators_Å": ["H11–O(l) 2.46", "O5–C(l) 3.24", "O5–C(l) 3.32"], "structure_Å": "C1 0.00 0.00 2.07; H2 0.75 -0.72 2.43; H3 0.07 1.00 2.50; C4 -1.32 -0.57 1.98; O5 -1.44 -1.89 1.93; C6 -2.58 0.18 2.02; H7 -3.41 -0.37 2.47; C8 -2.69 1.64 2.00; C9 -3.99 2.27 2.09; H10 -4.79 1.63 2.48; H11 -3.99 3.27 2.53; O12 -1.61 2.40 1.93; Ru(s) -0.01 0.15 -0.11; Ru(s) -1.41 -2.15 -0.10; Ru(s) -2.77 0.16 -0.13; Ru(s) -4.13 2.48 -0.09; Ru(s) -1.40 2.53 -0.10; O(l) -4.01 5.72 2.51; C(l) -1.39 -5.10 1.49; C(l) -4.04 -3.90 1.39"}, "run_times": ["a search for a fragment's layers with the learned potential PET-MAD (104 atoms): 2,716 s on 16 vCPUs (AMD EPYC).", "anneals by molecular dynamics, and relaxations with a learned potential, and not DFT (72 atoms): 202 s on one shared H100.", "relaxations with a learned potential, and not DFT, 2 runs (72 to 84 atoms): 1 to 5 s each on one shared H100.", "rev-vdW-DF2 relaxation of a slab in our DFT code, 9 runs (72 to 84 atoms): 68 to 292 s each on 16 vCPUs (AMD EPYC, Intel Xeon).", "rev-vdW-DF2 single point on a slab in our DFT code, with a search for lower electronic states, 3 runs (72 to 84 atoms): 20 to 386 s each on 16 vCPUs (AMD EPYC, Intel Xeon).", "a search for a fragment's poses with the learned potential PET-MAD (76 atoms): 197 s on 16 vCPUs (AMD EPYC).", "a search for a fragment's poses among spectators with the learned potential PET-MAD (84 atoms): 381 s on 16 vCPUs (Intel Xeon).", "r²SCAN+rVV10 single point on a slab in our DFT code, with a search for lower electronic states, 2 runs (72 to 84 atoms): 102 to 175 s each on 16 vCPUs (AMD EPYC).", "optB88-vdW single point on a slab in our DFT code, with a search for lower electronic states, 2 runs (72 to 84 atoms): 41 to 132 s each on 16 vCPUs (AMD EPYC, Intel Xeon).", "RPBE single point on a slab in our DFT code, with a search for lower electronic states, 2 runs (72 to 84 atoms): 32 to 57 s each on 16 vCPUs (AMD EPYC, Intel Xeon).", "rev-vdW-DF2 force constants of an adsorbate by finite differences in our DFT code, 2 runs (84 atoms): 532 to 642 s each on 16 vCPUs (AMD EPYC)."]}